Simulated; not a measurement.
{"property": "formation energy and charge levels of a defect in a 2D semiconductor or insulator", "host": "monolayer MoTe₂ (2H)", "formula": "MoTe2", "defect": "an interstitial of Ta inside the layer", "symbol": "Ta_i", "series": ["Interstitials in monolayer MoTe₂, with what is put in changing", "Monolayers with Ta as an interstitial, with the host changing"], "method": "Plane-wave PAW DFT in our DFT code, on a free-standing monolayer that repeats only in its plane, with no symmetry and no vibrations. r²SCAN+rVV10 made 98 rough relaxations in a cell of 36 sites at one k-point, from different sites, remade bonds, random moves and net spins, and from the lowest neutral shapes among 120 relaxations in a learned potential. The search had no starts from the learned potential PET-MAD. In 3,051 other cases its starts gave a neutral form over 0.1 eV (4% of a typical gap) below the other first starts' in 1.0%, and such a form of another defect in 2.4%. That test covered only neutral states. r²SCAN+rVV10 relaxed the lowest few at each charge in the main cell of 108 sites at Γ, and HSE06, which has no dispersion here, relaxed the lowest few of those, and each charge's shape at the next. r²SCAN+rVV10 also tried HSE06's lowest. rev-vdW-DF2 relaxed only r²SCAN+rVV10's lowest, or failing that HSE06's. Each of these three functionals has its own lattice, which is held. Forces were brought under 0.025 eV/Å. The charges from −2 to +2 were tried. The screened hybrid is a single point on HSE06's structure. It is r²SCAN with a share of exact exchange that follows the sheet's calculated screening, from 5% at short range to 100% at long range. Spin–orbit coupling is only in the values that name it, which are single points with any moment along the normal. Each listed charge's lowest state in the main cell was tested by our DFT code's search for lower electronic states. A charged cell is corrected to a lone defect by our own form of the dielectric-slab correction (after Komsa and others, Phys. Rev. X 4, 031044), with r²SCAN+rVV10's static polarisabilities and the far atoms' potentials.", "lab_check_and_known_error": "This kind missed its lab check for levels, sites and ionisation energies, and passed it for the type of doping. The levels were measured by tunnelling in Mo and W dichalcogenides on substrates, while these sheets are free, and are themselves uncertain by 0.1 to 0.35 eV. With spin–orbit shifts added, HSE06's one-electron levels missed 21 measured depths by 0.30 eV on average (14% of the gap, against a mark of 10%), mostly by being shallower, and ordered 87% of clearly different pairs rightly. Its charge transition levels missed 12 by 0.29 eV (15%), the screened hybrid's by 0.27 (14%), and both ordered only 55% rightly. HSE06 had the measured type of doping in 24 of 26 cases, and the site, shape or spin in 10 of 14, some of them measured on thicker crystals, and two hosts' ionisation energies missed by 3% on average. Before doubtful measurements were set aside those were 25 of 29, 10 of 15 and, for three hosts, 6%. No formation energy was checked against a measurement. In r²SCAN+rVV10, and mostly in Mo and W dichalcogenides, a cell about twice as large moved formation energies and levels by 0.02 eV on average (under 1% of the mean energy or gap), though a shallow carrier's can move by 0.2. In that functional VASP repeated 49 formation energies to 0.02 eV on average (0.7% of their mean size), and 99 levels to under 0.01 eV (0.3% of the gap). In 59 cases from across this kind, a search with three times the starts found an HSE06 state that was over 0.1 eV lower (4% of a typical gap) at 10 of 195 charges, by up to 0.85 eV, though at none in a Mo or W dichalcogenide.", "definitions": "A defect counts as named while its guests stay near their sites and no other atom leaves its own by most of a bond. Other defects of the same atoms, such as swaps, weren't searched in full. Charge transition levels are thermodynamic, between the lowest shapes and spins found at each charge, and include the weakly screened energy of charging a sheet in vacuum. Of the band gaps, only the screened hybrid's and G₀W₀'s have that energy too, so a level just beyond another method's edge (a negative depth) can be inside a free sheet's gap. The screened hybrid's depths can be a few tenths of an eV too large, as its gap is mostly wider than G₀W₀'s and lacks spin–orbit coupling. A substrate or a dielectric would narrow the gap, and make donors and acceptors shallower. A carrier spreads over the cell if its mean weight on the outer half of the atoms is over 60% of that on all. A charge that is only such a carrier isn't counted, and a method that doesn't hold a charge has no value for its levels. A defect that is positive at mid-gap acts as a donor, and one that is negative as an acceptor, while a neutral one may still be a deep trap. There two charges are given where a level lies within 0.1 eV, and a neutral defect's spread carrier counts as given up. The screening length is 2π times the in-plane polarisability. One-electron levels are Kohn–Sham eigenvalues above that method's valence band, aligned by the far atoms with no charge correction. They're among the ten bands on either side of the last filled one, less those that spread over the cell. Without spin or spin–orbit coupling each holds two electrons. HSE06's solid reservoirs have r²SCAN+rVV10's cells, which are scaled to its own minimum unless they hold layers, chains or molecules. In a limit that is rich in one of the host's elements, the monolayer sets the other's, and no further compound is considered. A method in which the monolayer is unstable against its elements has no such limits. Heights count from the bent sheet, and nearest atoms are in Å from the defect's middle, with z along the normal. Moments are Hirshfeld's. A small v is a vacancy.", "notes": ["Ta_i(-1) has opposed moments in HSE06, which favours them, so it may be a broken-symmetry stand-in for the true spin state. Its largest moment is 0.7 μB there, and 0.0 in r²SCAN+rVV10.", "Ta_i(-2) has opposed moments in HSE06, which favours them, so it may be a broken-symmetry stand-in for the true spin state. Its largest moment is 0.9 μB there, and 0.7 in r²SCAN+rVV10.", "In r²SCAN+rVV10 the level to the charge +2 lies well inside the valence band, and isn't listed."], "host_values": {"lattice_constants_Å": {"HSE06": [3.512], "r²SCAN+rVV10": [3.54], "rev-vdW-DF2": [3.538]}, "bonds_in_HSE06_Å": {"Mo–Te": [2.7]}, "band_gap_eV": {"HSE06": 1.57, "screened hybrid": 1.9, "r²SCAN+rVV10": 1.17, "rev-vdW-DF2": 1.11, "r²SCAN+rVV10 with spin–orbit coupling": 1.04, "G₀W₀ from r²SCAN, on HSE06's structure": 1.67}, "valence_band_from_the_vacuum_eV": {"HSE06": -5.22, "screened hybrid": -5.4, "r²SCAN+rVV10": -5.08, "rev-vdW-DF2": -5.08, "r²SCAN+rVV10 with spin–orbit coupling": -4.95}, "static_screening_length_in_r²SCAN+rVV10_Å": 67.6, "carriers_trapped_by_the_perfect_sheet": {"about": "In the same cells and methods, the sheet with no defect was searched for a pair of holes or of electrons that traps itself, from joined atoms and broken bonds, and in HSE06 for a single carrier, from a few distortions. A positive depth means that they are lower trapped than in the band, and a negative one that the state is metastable. No barrier to trapping was calculated, and none of this was checked against a measurement.", "states": [{"carriers": "an electron", "structure_in_HSE06": "No bond is made or broken. The largest moment is 0.78 μB, on Mo.", "transition": "(0/-1)", "below_the_conduction_band_eV": {"HSE06": -0.06, "screened hybrid": 0.02}}, {"carriers": "two electrons", "structure_in_HSE06": "No bond is made or broken. The largest moment is 0.80 μB, on Mo.", "transition": "(0/-2)", "below_the_conduction_band_eV": {"HSE06": -0.33, "screened hybrid": -0.24}}]}, "formation_energy_eV_per_formula_unit": {"HSE06": -1.0, "r²SCAN+rVV10": -0.66, "rev-vdW-DF2": -0.53}}, "formation_energy_when_neutral_eV": {"from bcc Ta": {"HSE06": 1.55, "r²SCAN+rVV10": 1.79, "rev-vdW-DF2": 1.97}}, "energy_released_as_the_free_neutral_atom_joins_the_sheet_eV": {"HSE06": 6.02, "r²SCAN+rVV10": 6.51, "rev-vdW-DF2": 6.28}, "charge_with_the_Fermi_level_at_mid_gap": {"HSE06": "+1 or 0", "screened hybrid": "+1 or 0", "r²SCAN+rVV10": "+1 or 0", "rev-vdW-DF2": "+1 or 0"}, "charges_stable_within_the_gap": {"HSE06": [1, 0, -1], "screened hybrid": [1, 0, -1]}, "charge_transition_levels": [{"transition": "(+1/0)", "from_the_vacuum_eV": {"HSE06": -4.49, "screened hybrid": -4.46, "r²SCAN+rVV10": -4.54, "rev-vdW-DF2": -4.5, "r²SCAN+rVV10 with spin–orbit coupling": -4.54}, "above_the_valence_band_eV": {"HSE06": 0.72, "screened hybrid": 0.94, "r²SCAN+rVV10": 0.53, "rev-vdW-DF2": 0.58, "r²SCAN+rVV10 with spin–orbit coupling": 0.4}, "below_the_conduction_band_eV": {"HSE06": 0.85, "screened hybrid": 0.96, "r²SCAN+rVV10": 0.64, "rev-vdW-DF2": 0.53, "r²SCAN+rVV10 with spin–orbit coupling": 0.63}}, {"transition": "(0/-1)", "from_the_vacuum_eV": {"HSE06": -4.25, "screened hybrid": -4.14, "r²SCAN+rVV10": -4.18, "rev-vdW-DF2": -4.25, "r²SCAN+rVV10 with spin–orbit coupling": -4.16}, "above_the_valence_band_eV": {"HSE06": 0.97, "screened hybrid": 1.26, "r²SCAN+rVV10": 0.89, "rev-vdW-DF2": 0.83, "r²SCAN+rVV10 with spin–orbit coupling": 0.78}, "below_the_conduction_band_eV": {"HSE06": 0.6, "screened hybrid": 0.64, "r²SCAN+rVV10": 0.28, "rev-vdW-DF2": 0.28, "r²SCAN+rVV10 with spin–orbit coupling": 0.26}}, {"transition": "(-1/-2)", "from_the_vacuum_eV": {"HSE06": -3.37, "screened hybrid": -3.31, "r²SCAN+rVV10": -3.36, "rev-vdW-DF2": -3.32, "r²SCAN+rVV10 with spin–orbit coupling": -3.35}, "above_the_valence_band_eV": {"HSE06": 1.84, "screened hybrid": 2.09, "r²SCAN+rVV10": 1.71, "rev-vdW-DF2": 1.76, "r²SCAN+rVV10 with spin–orbit coupling": 1.6}, "below_the_conduction_band_eV": {"HSE06": -0.27, "screened hybrid": -0.18, "r²SCAN+rVV10": -0.54, "rev-vdW-DF2": -0.65, "r²SCAN+rVV10 with spin–orbit coupling": -0.56}, "notes_on_the_results": {"caution": ["In HSE06 and the screened hybrid the perfect sheet's own level for trapped electrons is deeper than this one or within 0.2 eV of it, so in this step the defect holds them little better, if at all."]}}], "agreement_of_the_methods": "HSE06, r²SCAN+rVV10 and rev-vdW-DF2 agree on the sign of the formation energy from the elements, and span 0.42 eV, or 21% of the largest. HSE06, screened hybrid, r²SCAN+rVV10 and rev-vdW-DF2 agree on its charge at mid-gap, though a level lies close to there. From the vacuum, the 4 functionals' (+1/0) levels span 0.08 eV, or 5% of HSE06's gap. From the vacuum, the 4 functionals' (0/-1) levels span 0.11 eV, or 7% of HSE06's gap. From the vacuum, the 4 functionals' (-1/-2) levels span 0.06 eV, or 4% of HSE06's gap.", "states": [{"charge": 1, "method": "HSE06", "net_spin_μB": 0, "structure": "One Mo lies in the sheet's middle plane, in a hollow, with 2 Mo at 2.48 Å, 1 Ta at 2.53 Å and 6 Te at 2.74 Å. One Ta lies 0.51 Å sideways from a site of Mo, with 5 Mo at 2.53, 3.12 (×2) and 3.62 (×2) Å and 6 Te at 2.65 (×2) and 2.96 (×4) Å. Of the host's atoms, these have drawn together: Mo–Mo from 3.51 to 3.15 Å (×3) and Mo–Mo from 3.51 to 3.16 Å.", "Bader_charges_e": ["Mo +0.41", "Ta +1.23"], "one_electron_levels_in_the_gap_eV": {"HSE06": ["1.20: empty, 64% on Mo, 31% on Te, 5% on Ta", "1.43: empty, 69% on Mo, 29% on Te"], "r²SCAN+rVV10 with spin–orbit coupling": ["0.78 (×2): empty", "0.87 (×2): empty"]}, "charge_correction_eV": 0.66, "nearest_atoms": ["Mo 0.00 -1.27 0.00", "Ta 0.00 1.27 0.00", "Mo 2.15 -2.51 0.00", "Mo -2.15 -2.51 0.00", "Te 0.00 3.02 -1.99", "Te 0.00 3.02 2.00", "Te 0.00 -3.35 1.76", "Te 0.00 -3.35 -1.76", "Te -1.84 -0.26 -1.75", "Te -1.84 -0.26 1.76", "Te 1.84 -0.26 1.76", "Te 1.84 -0.26 -1.75", "Mo 1.75 3.85 0.00", "Mo -1.75 3.84 0.00", "Mo -3.60 0.83 0.00", "Mo 3.59 0.83 0.00", "Mo 0.00 -5.41 0.00"], "next_states_found": [{"higher_by_eV": {"HSE06": 0.38}, "net_spin_μB": 2, "structure": "One Mo lies in the sheet's middle plane, in a hollow, with 2 Mo at 2.58 Å, 6 Te at 2.68 (×2), 2.75 (×2) and 2.82 (×2) Å and 1 Ta at 2.90 Å. One Ta lies in the sheet's middle plane, in a hollow, with 3 Mo at 2.63, 2.68 and 2.90 Å and 6 Te at 2.72 (×2), 2.82 (×2) and 2.93 (×2) Å. A site of Mo is empty, and around it Te–Te is 3.52, 3.71, 3.75, 3.77 (×2), 3.85 (×2) and 3.97 (×2) Å, against 3.51 and 3.57 Å in the perfect sheet."}]}, {"charge": 0, "method": "HSE06", "net_spin_μB": 1, "structure": "One Mo lies in the sheet's middle plane, in a hollow, with 2 Mo at 2.58 Å, 6 Te at 2.68 (×2), 2.75 (×2) and 2.82 (×2) Å and 1 Ta at 2.87 Å. One Ta lies in the sheet's middle plane, in a hollow, with 4 Mo at 2.65, 2.68, 2.87 and 3.88 Å and 6 Te at 2.72 (×2), 2.80 (×2) and 2.94 (×2) Å. A site of Mo is empty, and around it Te–Te is 3.54, 3.70, 3.76 (×3), 3.84 (×2) and 3.96 (×2) Å, against 3.51 and 3.57 Å in the perfect sheet.", "largest_moments_μB": ["Mo 0.48", "Mo 0.36", "Mo 0.19", "Mo 0.16", "Mo -0.13", "Mo -0.13", "Ta 0.06"], "Bader_charges_e": ["Mo +0.48", "Ta +1.21"], "one_electron_levels_in_the_gap_eV": {"HSE06": ["0.24: up, filled, 60% on Mo, 30% on Te, 10% on Ta", "1.35: up, empty, 67% on Mo, 28% on Te", "1.49: up, empty, 74% on Mo, 22% on Te", "1.53: up, empty, 65% on Mo, 31% on Te", "0.32: down, filled, 67% on Mo, 25% on Te, 8% on Ta", "1.08: down, empty, 66% on Mo, 28% on Te, 6% on Ta", "1.38: down, empty, 69% on Mo, 27% on Te", "1.54 (×2): down, empty, 68% on Mo, 27% on Te"], "r²SCAN+rVV10 with spin–orbit coupling": ["0.04: filled", "0.14: filled", "0.22: filled", "0.64: empty", "0.90 (×2): empty", "0.96 (×2): empty", "1.03 (×2): empty"]}, "nearest_atoms": ["Mo -1.46 0.34 0.00", "Ta 1.41 0.19 0.00", "Mo -1.70 2.92 0.00", "Mo -3.77 -0.83 0.00", "Mo 3.84 -0.85 0.00", "Mo 1.75 2.85 0.00", "Te -1.80 -1.63 1.77", "Te -1.81 -1.63 -1.77", "Te 1.95 -1.69 1.89", "Te 1.95 -1.69 -1.89", "Te 0.00 1.76 1.85", "Te 0.00 1.76 -1.85", "Te -3.42 1.44 1.69", "Te -3.42 1.44 -1.69", "Te 3.49 1.41 1.68", "Te 3.49 1.41 -1.68", "Mo 1.82 -3.66 0.00", "Mo -1.71 -3.69 0.00"], "next_states_found": [{"higher_by_eV": {"HSE06": 0.0}, "net_spin_μB": 1, "structure": "One Mo lies in the sheet's middle plane, in a hollow, with 2 Mo at 2.50 Å, 1 Ta at 2.53 Å and 6 Te at 2.71 (×2) and 2.74 (×4) Å. One Ta lies 0.48 Å sideways from a site of Mo, with 5 Mo at 2.53, 3.14 (×2) and 3.65 (×2) Å and 6 Te at 2.66 (×2) and 2.95 (×4) Å. Of the host's atoms, these have drawn together: Mo–Mo from 3.51 to 3.15 Å (×4)."}, {"higher_by_eV": {"HSE06": 0.04}, "net_spin_μB": 1, "structure": "One Mo lies in the sheet's middle plane, in a hollow, with 2 Mo at 2.48 and 2.54 Å, 1 Ta at 2.57 Å and 6 Te at 2.69 (×2), 2.72 (×2) and 2.77 (×2) Å. One Ta lies 0.48 Å sideways from a site of Mo, with 5 Mo at 2.57, 3.14, 3.19, 3.59 and 3.65 Å and 6 Te at 2.66 (×2), 2.90 (×2) and 2.95 (×2) Å. Of the host's atoms, these have drawn together: Mo–Mo from 3.51 to 3.07 Å, Mo–Mo from 3.51 to 3.11 Å and Mo–Mo from 3.51 to 3.15 Å."}]}, {"charge": -1, "method": "HSE06", "net_spin_μB": 0, "structure": "One Mo lies in the sheet's middle plane, in a hollow, with 2 Mo at 2.58 Å, 6 Te at 2.68 (×2), 2.74 (×2) and 2.80 (×2) Å and 1 Ta at 2.84 Å. One Ta lies in the sheet's middle plane, in a hollow, with 3 Mo at 2.67 (×2) and 2.84 Å and 6 Te at 2.72 (×2), 2.80 (×2) and 2.94 (×2) Å. A site of Mo is empty, and around it Te–Te is 3.44, 3.66 (×2), 3.69, 3.73, 3.86 (×2) and 3.99 (×2) Å, against 3.51 and 3.57 Å in the perfect sheet.", "largest_moments_μB": ["Mo -0.71", "Mo 0.69", "Mo 0.08", "Mo -0.07"], "Bader_charges_e": ["Mo +0.46", "Ta +1.23"], "one_electron_levels_in_the_gap_eV": {"HSE06": ["0.26: up, filled, 69% on Mo, 29% on Te", "0.48: up, filled, 60% on Mo, 29% on Te, 10% on Ta", "1.43: up, empty, 71% on Mo, 27% on Te", "1.53: up, empty, 72% on Mo, 23% on Te, 5% on Ta", "0.27: down, filled, 70% on Mo, 29% on Te", "0.47: down, filled, 61% on Mo, 29% on Te, 10% on Ta", "1.42: down, empty, 71% on Mo, 26% on Te", "1.54: down, empty, 69% on Mo, 25% on Te, 7% on Ta"], "r²SCAN+rVV10 with spin–orbit coupling": ["0.25 (×2): filled", "0.42 (×2): filled", "0.96 (×2): empty"]}, "charge_correction_eV": 0.63, "nearest_atoms": ["Mo -1.45 0.36 0.00", "Ta 1.39 0.19 0.00", "Mo -1.70 2.93 0.00", "Mo -3.75 -0.83 0.00", "Mo 1.77 2.83 0.00", "Mo 3.84 -0.86 0.00", "Te -1.73 -1.67 -1.72", "Te -1.73 -1.67 1.72", "Te 1.93 -1.71 1.86", "Te 1.93 -1.71 -1.86", "Te 0.00 1.78 1.85", "Te 0.00 1.78 -1.85", "Te -3.40 1.42 1.70", "Te -3.40 1.42 -1.70", "Te 3.50 1.38 -1.68", "Te 3.50 1.38 1.68", "Mo 1.90 -3.72 0.00", "Mo -1.77 -3.76 0.00"], "next_states_found": [{"higher_by_eV": {"HSE06": 0.15}, "net_spin_μB": 2, "structure": "One Mo lies in the sheet's middle plane, in a hollow, with 2 Mo at 2.58 and 2.60 Å, 6 Te at 2.68 (×2), 2.74 (×2) and 2.81 (×2) Å and 1 Ta at 2.86 Å. One Ta lies in the sheet's middle plane, in a hollow, with 3 Mo at 2.67 (×2) and 2.86 Å and 6 Te at 2.72 (×2), 2.80 (×2) and 2.95 (×2) Å. A site of Mo is empty, and around it Te–Te is 3.45, 3.69, 3.73, 3.75 (×2), 3.87 (×2) and 3.99 (×2) Å, against 3.51 and 3.57 Å in the perfect sheet."}]}, {"charge": -2, "method": "HSE06", "net_spin_μB": 1, "structure": "One Mo lies in the sheet's middle plane, in a hollow, with 2 Mo at 2.60 and 2.62 Å, 6 Te at 2.68 (×2), 2.74 (×2) and 2.79 (×2) Å and 1 Ta at 2.84 Å. One Ta lies in the sheet's middle plane, in a hollow, with 3 Mo at 2.67 (×2) and 2.84 Å and 6 Te at 2.72 (×2), 2.79 (×2) and 2.94 (×2) Å. A site of Mo is empty, and around it Te–Te is 3.42, 3.68 (×2), 3.71 (×2), 3.86 (×2) and 3.97 (×2) Å, against 3.51 and 3.57 Å in the perfect sheet.", "largest_moments_μB": ["Mo 0.86", "Mo 0.71", "Mo -0.70", "Mo 0.15", "Mo 0.08", "Mo -0.08", "Mo -0.06"], "Bader_charges_e": ["Mo +0.45", "Ta +1.22"], "one_electron_levels_in_the_gap_eV": {"HSE06": ["0.26: up, filled, 69% on Mo, 29% on Te", "0.45: up, filled, 63% on Mo, 29% on Te, 7% on Ta", "0.64: up, filled, 71% on Mo, 24% on Te, 5% on Ta", "1.52: up, empty, 66% on Mo, 28% on Te, 6% on Ta", "0.28: down, filled, 70% on Mo, 29% on Te", "0.52: down, filled, 60% on Mo, 28% on Te, 11% on Ta", "1.54: down, empty, 61% on Mo, 30% on Te, 8% on Ta"], "r²SCAN+rVV10 with spin–orbit coupling": ["0.28 (×2): filled", "0.43: filled", "0.47: filled", "0.71: filled"]}, "charge_correction_eV": 2.55, "nearest_atoms": ["Mo -1.44 0.37 0.00", "Ta 1.39 0.20 0.00", "Mo -1.63 2.96 0.00", "Mo -3.78 -0.82 0.00", "Mo 1.77 2.84 0.00", "Mo 3.84 -0.87 0.00", "Te -1.76 -1.67 1.71", "Te -1.76 -1.67 -1.71", "Te 1.91 -1.72 1.85", "Te 1.91 -1.72 -1.85", "Te 0.01 1.76 1.86", "Te 0.01 1.76 -1.86", "Te -3.40 1.43 1.69", "Te -3.40 1.43 -1.69", "Te 3.49 1.38 1.68", "Te 3.49 1.38 -1.68", "Mo 1.90 -3.74 0.00", "Mo -1.78 -3.78 0.00"]}], "lowest_neutral_shapes_of_the_search": [{"method": "r²SCAN+rVV10, roughly, in the small cell", "above_the_lowest_eV": 0.0, "net_spin_μB": 1, "structure": "One Mo lies in the sheet's middle plane, in a hollow, with 2 Mo at 2.60 and 2.62 Å, 6 Te at 2.69 (×2), 2.75 (×2) and 2.82 (×2) Å and 1 Ta at 2.88 Å. One Ta lies in the sheet's middle plane, in a hollow, with 4 Mo at 2.67, 2.69, 2.88 and 3.87 Å and 6 Te at 2.71 (×2), 2.81 (×2) and 2.92 (×2) Å. A site of Mo is empty, and around it Te–Te is 3.52, 3.72, 3.78 (×2), 3.80, 3.86 (×2) and 3.94 (×2) Å, against 3.54 and 3.59 Å in the perfect sheet. Of the host's atoms, these have drawn together: Mo–Mo from 3.54 to 3.16 Å."}, {"method": "r²SCAN+rVV10, roughly, in the small cell", "above_the_lowest_eV": 0.04, "net_spin_μB": 1, "structure": "One Mo lies in the sheet's middle plane, in a hollow, with 2 Mo at 2.49 and 2.53 Å, 1 Ta at 2.58 Å and 6 Te at 2.69 (×2), 2.74 (×2) and 2.77 (×2) Å. One Ta lies 0.51 Å sideways from a site of Mo, with 5 Mo at 2.58, 3.14, 3.18, 3.58 and 3.65 Å and 6 Te at 2.67 (×2), 2.92 (×2) and 2.97 (×2) Å. Of the host's atoms, these have drawn together: Mo–Mo from 3.54 to 3.09 Å, Mo–Mo from 3.54 to 3.11 Å and Mo–Mo from 3.54 to 3.19 Å."}, {"method": "r²SCAN+rVV10, roughly, in the small cell", "above_the_lowest_eV": 0.15, "net_spin_μB": 3, "structure": "One Mo lies in the sheet's middle plane, in a hollow, with 2 Mo at 2.62 Å, 6 Te at 2.68 (×2), 2.76 (×2) and 2.82 (×2) Å and 1 Ta at 2.88 Å. One Ta lies in the sheet's middle plane, in a hollow, with 3 Mo at 2.66, 2.70 and 2.88 Å and 6 Te at 2.71 (×2), 2.81 (×2) and 2.93 (×2) Å. A site of Mo is empty, and around it Te–Te is 3.53, 3.70, 3.77, 3.80 (×2), 3.88 (×2) and 3.97 (×2) Å, against 3.54 and 3.59 Å in the perfect sheet."}, {"method": "r²SCAN+rVV10, roughly, in the small cell", "above_the_lowest_eV": 0.82, "net_spin_μB": 1, "structure": "One Ta lies in the sheet's middle plane, in a hollow, with 3 Mo at 2.52 Å and 6 Te at 2.77 Å. Of the host's atoms, these have drawn together: Mo–Mo from 3.54 to 3.14 Å (×3), Mo–Mo from 3.54 to 3.15 Å (×2) and Mo–Mo from 3.54 to 3.16 Å."}], "run_times": ["r²SCAN+rVV10 single point in our DFT code (36 atoms): 14 s on 4 vCPUs (AMD EPYC).", "r²SCAN+rVV10 rough relaxations of the search, up to eight in turn, in our DFT code, 21 runs (37 atoms): 62 to 1,875 s each on 4 vCPUs (AMD EPYC 9755).", "relaxations with a learned potential, and not DFT (37 atoms): 4 s on one shared H100.", "r²SCAN+rVV10 single point in our DFT code, 6 runs (108 to 109 atoms): 43 to 598 s each on 16 vCPUs (AMD EPYC, AMD EPYC 9755, Intel Xeon 6975P-C).", "r²SCAN+rVV10 relaxation in our DFT code, 12 runs (109 atoms): 167 to 1,265 s each on 16 vCPUs (AMD EPYC 9755, Intel Xeon 6975P-C, Intel Xeon Platinum 8488C).", "HSE06 single point in our DFT code (108 atoms): 14 s on one H100.", "HSE06 relaxation in our DFT code, 13 runs (109 atoms): 15 to 52 s each on one H100.", "HSE06 search for a lower electronic state in our DFT code, 5 runs (109 atoms): 56 to 76 s each on one H100.", "r²SCAN+rVV10 search for a lower electronic state in our DFT code, 5 runs (109 atoms): 725 to 1,444 s each on 16 vCPUs (AMD EPYC 9755, Intel Xeon Platinum 8488C).", "screened hybrid single point in our DFT code (108 atoms): 31 s on one H200.", "screened hybrid single point with a search for a lower electronic state in our DFT code, 4 runs (109 atoms): 52 to 177 s each on one H100.", "rev-vdW-DF2 single point in our DFT code (108 atoms): 26 s on 16 vCPUs (AMD EPYC).", "rev-vdW-DF2 relaxation with a search for a lower electronic state in our DFT code, 4 runs (109 atoms): 116 to 576 s each on 16 vCPUs (AMD EPYC 9755).", "r²SCAN+rVV10 spin–orbit single point in our DFT code (108 atoms): 15 s on one H200.", "r²SCAN+rVV10 spin–orbit single point with a search for a lower electronic state in our DFT code, 4 runs (109 atoms): 25 to 93 s each on one H100."]}